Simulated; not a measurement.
{"property": "core-level binding energies and their shifts (XPS)", "surface": "bare β-Si₃N₄(0001)", "species": "Zr(NEtMe)4 (tetrakis(ethylmethylamido)zirconium), adsorbed whole. Its Zr is bonded to 3 N of the surface; 3 of its N are each bonded to 1 Si of the surface.", "structure_from": "r²SCAN+rVV10 in our DFT code relaxed it, after a search with a learned potential. It's the lowest structure found in which the adsorbate stays whole, and its reactions, which may lead lower, weren't searched for. In that functional it lies at -8.33 eV from the clean slab and the free adsorbate.", "series": ["Core levels after adsorption of compounds of Zr on bare β-Si₃N₄(0001), changing the ligands", "Core levels after adsorption of Zr(NEtMe)4 on β-Si₃N₄(0001), changing how the surface is ended"], "slab": "The slab was cut from the bulk crystal, with five atomic planes. Its lowest layers are held at the bulk's places, and their cut bonds are capped with H. Its top was annealed with the learned potential PET-MAD-S 1.6, and r²SCAN+rVV10 then chose among several forms. Here its cell has 45 Si, 64 N, 50 H, Zr and 12 C in all, on 1.50 nm², which makes 0.67 of the added species per nm². This is the cleaved face, whose threefold Si and twofold N atoms have states in the gap. The crystal's own narrow channels run straight through the slab, to its held back. The clean face is metastable, as a rearranged form of a slab of 123 atoms lies about 1.5 eV lower in r²SCAN+rVV10.", "definition": "A binding energy is the energy that takes one electron out of that atom's core shell, with the other electrons relaxed and the nuclei held, as in the main line of an X-ray photoelectron spectrum (XPS). It counts from the clean face's vacuum level, with the substrate's own lines held where they are on the clean face, as spectra are aligned in practice. A measured spectrum counts from the sample's Fermi level, and so lies several eV lower, so it's the distances between the lines here, the substrate's included, that compare with one. A shift is this line less the other, so that a positive one is a higher binding energy. Its initial-state part is the change in the depth of the shell's Kohn–Sham level without a hole, and its final-state part is the rest, which is negative where the hole is better screened. Satellites, multiplets and vibrations are left out.", "method": "Plane-wave PAW DFT in VASP 6.6.1, in r²SCAN, HSE06 and PBEsol, all on that one structure, with a cutoff of 450 eV, real-space projectors, Gaussian smearing of 0.05 eV, the Γ point, and the Coulomb kernel cut off across the vacuum. The PAW files are Si_GW, N_GW, H, Zr_sv and C. Each energy is the difference of two self-consistent total energies, with and without the hole (ΔSCF). The hole is spherical and has no spin, and the rest of the core is frozen. The runs have no spin. The electron leaves the slab. Our own classical correction turns the thin slab, with a hole in every cell, into a thick solid with one hole. It treats the hole as a charge in a layered dielectric (after Komsa and Pasquarello, Phys. Rev. Lett. 110, 095505, 2013), whose permittivity is the slab's own answer to a field in r²SCAN. With a hole the bands' fillings are held, with few or no empty bands, so VASP's warnings of too few bands and of their order are expected. The energy is minimised until a step gains under 3 meV, or for at most 16 steps (twice, if those still gain over 30), in PBEsol from the ground state's orbitals, and then in each other functional from the last one's. That aims at the state which grows out of the ground state, though where the hole pulls an empty level down, electrons can drift into it. Charges are Bader's, from critic2, and count the hole's own. They're only a rough guide to a shift, since a hole makes its atom's basin swell, and the border between two atoms of one element moves easily. So a species' gain of Bader electrons overstates what the hole draws from the slab, most of all where its atom is bonded to the surface. A bond here is a distance within about 0.4 Å of the sum of two covalent radii.", "scale": "The calculation gives only differences, so each functional is made to match one measured line of each element, which no shift depends on: Zr 3d5/2 at 178.8 eV from the Fermi level in zirconium (as given by the X-Ray Data Booklet), with HSE06 made to match r²SCAN on ZrCl4 gas instead; N 1s at 405.52 eV in NH3 gas (as given by Jana and Herbert, 2023); C 1s at 290.84 eV in CH4 gas (as given by Wang and Chong, 2025); Si 2p3/2 at 107.1 eV in SiH4 gas (our estimate from the 107.3 eV that Ozaki et al., 2016 give for Si 2p, which we take for the doublet's centre). ", "known_errors": "Our lab check was on OH, water and small molecules on oxides, half of them on TiO₂. r²SCAN missed 14 measured shifts between two lines of one element in one sample by 0.30 eV on average, or 11% of their mean size (HSE06 by 0.31 eV and PBEsol by 0.29 eV), and by 1.1 at most, and had the right sign in 14 of the 14 of 0.2 eV or more. It missed 4 distances between lines of unlike elements by 0.34 eV on average, or 0.16% (HSE06 by 0.26 eV and PBEsol by 0.53 eV), and by 0.5 at most. That met our own marks. It had no case like this one, with such a species on this sort of substrate, so these values' errors may be larger. A transition metal's own line in a compound is less sure: r²SCAN missed 6 measured shifts of Ti, Cr, Fe and Co between gases by 0.45 eV on average, or 18% (HSE06 by 0.30 eV). The scale of Zr is set in a metallic crystal, and carries over to other materials less well. On such scales r²SCAN's binding energies of gases were off from measurements by -0.1 to +0.1 eV for Sn, -1.2 to -0.3 eV for Ti, -1.1 to -0.3 eV for Cr, +0.3 to +0.4 eV for Fe and +0.2 to +0.9 eV for Co (at most 0.3%), and no other element was tested. A distance between such a line and another element's has that error too, and shifts between like compounds should be surer. On the molecules by which we chose the PAW files, r²SCAN's shifts differed on average from those of all-electron PySCF, whose whole core relaxes, by 0.05 eV for Zr (2%; 4 molecules; 0.05 eV in the final-state part alone), 0.04 eV for N (1%; 8 molecules; 0.02 eV in the final-state part alone), 0.05 eV for C (1%; 10 molecules; 0.03 eV in the final-state part alone) and 0.18 eV for Si (7%; 6 molecules; 0.11 eV in the final-state part alone). In tests on a few insulators and semiconductors, a line moved by 0.03 eV on average and 0.16 at most with the holes twice as far apart, at the same coverage (21 holes, in PBEsol); by 0.03 eV on average and 0.10 at most with a thicker slab (9 holes, in PBEsol); by 0.01 eV on average and 0.08 at most with a finer k-mesh (15 holes, in PBEsol); by 0.03 eV on average and 0.13 at most with a cutoff of 600 eV and exact projectors (9 holes, in r²SCAN). Between our thin slabs of one compound, the distance of the substrate's own lines from each other varies by up to about 0.4 eV (0.7 in SrTiO₃). No shift of a surface species from a free molecule was checked against measurements, and such a one also has the error of the face's vacuum level. The lines are for this coverage, and include the field of the species in the other cells. In three PBEsol tests outside metals, a quarter of the coverage moved a line by 0.14 to 0.37 eV, or 14 to 27% of the species' change to the vacuum level. A line also depends on its structure: bonds 0.02 Å shorter moved one molecule's Hf 4f by 0.22 eV.", "doubts_on_the_structure": ["It counts as whole, but has 2 Zr–N bonds stretched by over 18%, and so has gone part of the way to a reaction."], "substrate": {"about": "Its own lines are of a hole on one atom near the clean slab's middle, which is only 3 Å under its outermost atoms, moved by their initial-state shifts to the mean of that element's atoms there.", "binding_energy_eV": {"Si 2p3/2": {"r²SCAN": 106.81, "HSE06": 106.81, "PBEsol": 106.73}, "N 1s": {"r²SCAN": 402.64, "HSE06": 402.66, "PBEsol": 402.81}}, "standard_deviation_of_those_atoms'_levels_in_r²SCAN_eV": {"Si": 0.15, "N": 0.25}, "electronic_permittivity_in_the_slab's_middle_in_r²SCAN": 4.3, "change_of_the_vacuum_level_from_the_clean_face's_in_r²SCAN_eV": -1.47}, "lines": [{"line": "Zr 3d5/2", "atom": "Zr1", "which_is": "Zr in Zr(NEtMe)4, bonded to 4 N, and to 3 N of the surface", "atoms_like_it_with_itself": 1, "bond_lengths_ang": {"N": [2.13, 2.4, 2.48, 2.52], "surface N": [2.34, 2.39, 2.42]}, "height_over_the_clean_face's_outermost_heavy_atom_ang": 1.1, "binding_energy_eV": {"r²SCAN": 187.11, "HSE06": 187.16, "PBEsol": 186.74}, "shifts": [{"from": "free Zr(NEtMe)4's Zr bonded to 4 N", "eV": {"r²SCAN": 1.96, "HSE06": 2.01, "PBEsol": 1.87}, "initial-state_part_in_r²SCAN_eV": 3.26, "final-state_part_in_r²SCAN_eV": -1.3}], "in_r²SCAN": {"bader_charge_without_and_with_the_hole_e": [2.43, 2.28], "species'_gain_of_bader_electrons_with_the_hole": 0.54, "correction_for_the_hole's_images_already_included_eV": 2.18}}, {"line": "N 1s", "atom": "N2", "which_is": "N in Zr(NEtMe)4, bonded to 2 C and Zr, and to Si of the surface", "atoms_like_it_with_itself": 3, "bond_lengths_ang": {"C": [1.49, 1.5], "Zr": [2.52], "surface Si": [1.82]}, "height_over_the_clean_face's_outermost_heavy_atom_ang": 1.4, "binding_energy_eV": {"r²SCAN": 404.51, "HSE06": 404.58, "PBEsol": 404.65}, "shifts": [{"from": "the substrate's own line", "eV": {"r²SCAN": 1.87, "HSE06": 1.92, "PBEsol": 1.84}, "initial-state_part_in_r²SCAN_eV": 1.78, "final-state_part_in_r²SCAN_eV": 0.09}, {"from": "free Zr(NEtMe)4's N bonded to 2 C and Zr", "eV": {"r²SCAN": 1.86, "HSE06": 1.9, "PBEsol": 1.82}, "initial-state_part_in_r²SCAN_eV": 2.77, "final-state_part_in_r²SCAN_eV": -0.91}], "in_r²SCAN": {"bader_charge_without_and_with_the_hole_e": [-1.49, -1.31], "species'_gain_of_bader_electrons_with_the_hole": 0.22, "range_of_the_like_atoms'_initial-state_shifts_from_this_one_eV": [-0.05, 0.04], "correction_for_the_hole's_images_already_included_eV": 2.18}}, {"line": "C 1s", "atom": "C3", "which_is": "C in Zr(NEtMe)4, bonded to 3 H and N", "atoms_like_it_with_itself": 1, "bond_lengths_ang": {"H": [1.08, 1.09, 1.09], "N": [1.49]}, "height_over_the_clean_face's_outermost_heavy_atom_ang": 1.7, "binding_energy_eV": {"r²SCAN": 290.46, "HSE06": 290.47, "PBEsol": 290.43}, "shifts": [{"from": "free Zr(NEtMe)4's C bonded to 3 H and N (the mean of 4 such atoms, at 290.77 eV in r²SCAN, which lie from 290.72 to 290.89)", "eV": {"r²SCAN": -0.32, "HSE06": -0.33, "PBEsol": -0.31}, "initial-state_part_in_r²SCAN_eV": 0.73, "final-state_part_in_r²SCAN_eV": -1.05}], "in_r²SCAN": {"bader_charge_without_and_with_the_hole_e": [0.23, -0.84], "species'_gain_of_bader_electrons_with_the_hole": 0.16, "correction_for_the_hole's_images_already_included_eV": 2.19}}, {"line": "C 1s", "atom": "C4", "which_is": "C in Zr(NEtMe)4, bonded to 3 H and N", "atoms_like_it_with_itself": 3, "bond_lengths_ang": {"H": [1.09, 1.1, 1.1], "N": [1.45]}, "height_over_the_clean_face's_outermost_heavy_atom_ang": 3.8, "binding_energy_eV": {"r²SCAN": 291.2, "HSE06": 291.21, "PBEsol": 291.19}, "shifts": [{"from": "free Zr(NEtMe)4's C bonded to 3 H and N (the mean of 4 such atoms, at 290.77 eV in r²SCAN, which lie from 290.72 to 290.89)", "eV": {"r²SCAN": 0.43, "HSE06": 0.41, "PBEsol": 0.45}, "initial-state_part_in_r²SCAN_eV": 1.45, "final-state_part_in_r²SCAN_eV": -1.02}], "in_r²SCAN": {"bader_charge_without_and_with_the_hole_e": [0.41, -0.76], "species'_gain_of_bader_electrons_with_the_hole": 0.23, "range_of_the_like_atoms'_initial-state_shifts_from_this_one_eV": [0.0, 0.07], "correction_for_the_hole's_images_already_included_eV": 2.4}}, {"line": "N 1s", "atom": "N5", "which_is": "N in Zr(NEtMe)4, bonded to 2 C and Zr", "atoms_like_it_with_itself": 1, "bond_lengths_ang": {"C": [1.45, 1.46], "Zr": [2.13]}, "height_over_the_clean_face's_outermost_heavy_atom_ang": 3.2, "binding_energy_eV": {"r²SCAN": 403.31, "HSE06": 403.34, "PBEsol": 403.51}, "shifts": [{"from": "the substrate's own line", "eV": {"r²SCAN": 0.67, "HSE06": 0.68, "PBEsol": 0.69}, "initial-state_part_in_r²SCAN_eV": 0.73, "final-state_part_in_r²SCAN_eV": -0.06}, {"from": "free Zr(NEtMe)4's N bonded to 2 C and Zr", "eV": {"r²SCAN": 0.66, "HSE06": 0.67, "PBEsol": 0.67}, "initial-state_part_in_r²SCAN_eV": 1.72, "final-state_part_in_r²SCAN_eV": -1.06}], "in_r²SCAN": {"bader_charge_without_and_with_the_hole_e": [-1.28, -1.2], "species'_gain_of_bader_electrons_with_the_hole": 0.28, "correction_for_the_hole's_images_already_included_eV": 2.33}}, {"line": "C 1s", "atom": "C6", "which_is": "C in Zr(NEtMe)4, bonded to 2 H, N and C", "atoms_like_it_with_itself": 1, "bond_lengths_ang": {"H": [1.08, 1.09], "N": [1.5], "C": [1.52]}, "height_over_the_clean_face's_outermost_heavy_atom_ang": 1.8, "binding_energy_eV": {"r²SCAN": 290.64, "HSE06": 290.67, "PBEsol": 290.65}, "shifts": [{"from": "free Zr(NEtMe)4's C bonded to 2 H, N and C", "eV": {"r²SCAN": -0.15, "HSE06": -0.15, "PBEsol": -0.15}, "initial-state_part_in_r²SCAN_eV": 0.98, "final-state_part_in_r²SCAN_eV": -1.13}], "in_r²SCAN": {"bader_charge_without_and_with_the_hole_e": [0.27, -0.79], "species'_gain_of_bader_electrons_with_the_hole": 0.16, "correction_for_the_hole's_images_already_included_eV": 2.21}}, {"line": "C 1s", "atom": "C7", "which_is": "C in Zr(NEtMe)4, bonded to 2 H, N and C", "atoms_like_it_with_itself": 3, "bond_lengths_ang": {"H": [1.08, 1.11], "N": [1.46], "C": [1.53]}, "height_over_the_clean_face's_outermost_heavy_atom_ang": 4.3, "binding_energy_eV": {"r²SCAN": 291.35, "HSE06": 291.37, "PBEsol": 291.38}, "shifts": [{"from": "free Zr(NEtMe)4's C bonded to 2 H, N and C", "eV": {"r²SCAN": 0.57, "HSE06": 0.56, "PBEsol": 0.58}, "initial-state_part_in_r²SCAN_eV": 1.56, "final-state_part_in_r²SCAN_eV": -0.99}], "in_r²SCAN": {"bader_charge_without_and_with_the_hole_e": [0.4, -0.72], "species'_gain_of_bader_electrons_with_the_hole": 0.22, "range_of_the_like_atoms'_initial-state_shifts_from_this_one_eV": [-0.18, 0.05], "correction_for_the_hole's_images_already_included_eV": 2.48}}, {"line": "C 1s", "atom": "C8", "which_is": "C in Zr(NEtMe)4, bonded to 3 H and C", "atoms_like_it_with_itself": 4, "bond_lengths_ang": {"H": [1.09, 1.09, 1.09], "C": [1.52]}, "height_over_the_clean_face's_outermost_heavy_atom_ang": 2.7, "binding_energy_eV": {"r²SCAN": 290.46, "HSE06": 290.46, "PBEsol": 290.45}, "shifts": [{"from": "free Zr(NEtMe)4's C bonded to 3 H and C", "eV": {"r²SCAN": 0.37, "HSE06": 0.36, "PBEsol": 0.36}, "initial-state_part_in_r²SCAN_eV": 1.34, "final-state_part_in_r²SCAN_eV": -0.97}], "in_r²SCAN": {"bader_charge_without_and_with_the_hole_e": [0.0, -1.11], "species'_gain_of_bader_electrons_with_the_hole": 0.13, "range_of_the_like_atoms'_initial-state_shifts_from_this_one_eV": [0.0, 0.3], "correction_for_the_hole's_images_already_included_eV": 2.3}}, {"line": "Si 2p3/2", "atom": "Si9", "which_is": "surface Si bonded to 3 N, and to N of the species", "atoms_like_it_with_itself": 3, "bond_lengths_ang": {"N": [1.69, 1.73, 1.79], "species N": [1.79]}, "height_over_the_clean_face's_outermost_heavy_atom_ang": -0.2, "binding_energy_eV": {"r²SCAN": 107.07, "HSE06": 107.11, "PBEsol": 106.97}, "shifts": [{"from": "the substrate's own line", "eV": {"r²SCAN": 0.26, "HSE06": 0.29, "PBEsol": 0.24}, "initial-state_part_in_r²SCAN_eV": 0.34, "final-state_part_in_r²SCAN_eV": -0.08}], "in_r²SCAN": {"bader_charge_without_and_with_the_hole_e": [3.05, 2.94], "range_of_the_like_atoms'_initial-state_shifts_from_this_one_eV": [-0.05, 0.01], "correction_for_the_hole's_images_already_included_eV": 2.06}}, {"line": "N 1s", "atom": "N10", "which_is": "surface N bonded to 2 Si, and to Zr of the species", "atoms_like_it_with_itself": 3, "bond_lengths_ang": {"Si": [1.68, 1.74], "species Zr": [2.39]}, "height_over_the_clean_face's_outermost_heavy_atom_ang": -0.2, "binding_energy_eV": {"r²SCAN": 401.88, "HSE06": 401.95, "PBEsol": 402.1}, "shifts": [{"from": "the substrate's own line", "eV": {"r²SCAN": -0.76, "HSE06": -0.71, "PBEsol": -0.71}, "initial-state_part_in_r²SCAN_eV": -0.41, "final-state_part_in_r²SCAN_eV": -0.35}], "in_r²SCAN": {"bader_charge_without_and_with_the_hole_e": [-2.16, -1.65], "range_of_the_like_atoms'_initial-state_shifts_from_this_one_eV": [-0.12, 0.13], "correction_for_the_hole's_images_already_included_eV": 2.05}}], "agreement_of_the_functionals": {"shifts_whose_sign_they_agree_on": 12, "shifts_whose_sign_they_disagree_on": 0, "their_mean_span": "0.04 eV, or 5% of the shifts' mean size"}, "clean_face's_top_atoms'_binding_energies_in_r²SCAN_eV": ["N bonded to 3 Si, 0.0 Å deep: 404.16", "Si bonded to 3 N, 0.5 Å deep: 107.24", "N bonded to 2 Si, 0.2 Å deep: 401.74", "Si bonded to 4 N, 1.6 Å deep: 106.64", "N bonded to 3 Si, 1.7 Å deep: 402.12", "N bonded to 3 Si, 1.7 Å deep: 402.98"], "structure": {"about": "In Å, with z along the outward normal. The atoms with lines are numbered, and the rest of the species and the slab's nearest atoms follow.", "cell_ang": [[13.158, 0.0, 0.0], [-6.579, 11.395, 0.0], [0.0, 0.0, 24.0]], "atoms": ["Zr1 0.00 0.00 0.00", "N2 -2.30 0.98 0.31", "C3 -0.95 -3.21 0.59", "C4 -0.88 -0.81 2.69", "N5 0.23 -0.08 2.11", "C6 -2.30 2.44 0.66", "C7 1.09 0.34 3.21", "C8 4.00 1.71 1.59", "Si9 1.10 -2.40 -1.34", "N10 -1.67 -1.05 -1.34", "C 1.47 -4.20 1.78", "C 1.33 -2.75 1.30", "N 0.28 -2.45 0.26", "H 0.55 -4.56 2.24", "H 1.76 -4.90 1.00", "H 2.25 -4.22 2.54", "H 2.29 -2.38 0.94", "H 1.08 -2.15 2.16", "H -1.79 -2.81 0.03", "H -0.84 -4.26 0.34", "H -1.15 -3.11 1.66", "C 1.75 -0.76 4.06", "H 2.49 -1.32 3.49", "H 1.04 -1.46 4.49", "H 2.27 -0.28 4.89", "H 0.51 0.98 3.90", "H 1.91 0.95 2.84", "H -0.57 -1.73 3.20", "H -1.59 -1.13 1.93", "H -1.42 -0.20 3.43", "C 3.07 0.90 0.71", "N 1.79 1.58 0.28", "C 1.36 2.69 1.18", "H 3.58 1.98 2.56", "H 4.34 2.62 1.08", "H 4.89 1.10 1.77", "H 3.60 0.61 -0.18", "H 2.79 -0.03 1.23", "H 1.05 2.33 2.16", "H 0.49 3.19 0.74", "H 2.15 3.43 1.30", "C -1.93 2.72 2.11", "C -3.27 0.36 1.25", "H -1.65 3.77 2.20", "H -1.09 2.11 2.45", "H -2.77 2.56 2.80", "H -1.60 2.94 0.00", "H -3.28 2.85 0.44", "H -4.25 0.83 1.15", "H -2.94 0.49 2.27", "H -3.39 -0.71 1.06", "Si -2.68 0.29 -1.33", "N 1.73 -0.83 -1.33", "N 0.19 -2.52 -2.81", "Si -1.50 -2.10 -2.72", "Si 1.48 2.23 -1.36", "N 2.21 -3.79 -1.22", "N -0.21 -5.27 -1.38", "N -4.51 2.85 -1.37", "N -0.18 1.98 -1.38", "N 4.62 2.49 -1.37", "N -4.45 0.01 -1.21", "N 2.16 3.89 -1.21", "N 4.29 0.00 -2.68", "Si 1.37 -5.23 -1.64", "N -2.37 1.12 -2.82", "Si -1.16 2.37 -2.74", "Si 2.55 -0.17 -2.72", "N -2.17 3.79 -2.69", "N -2.22 -3.70 -2.68", "Si 1.12 -2.39 -4.26", "N -1.96 -1.32 -4.24", "Si 3.82 3.86 -1.63", "Si -5.28 1.46 -1.63", "Si 5.00 1.60 -2.74"]}, "run_times": ["the ground state of a slab in VASP, in PBEsol and then r²SCAN and then HSE06, with its answer to a field (172 atoms): 2,249 s on 16 vCPUs (AMD EPYC).", "a core hole of a slab in VASP, in PBEsol and then r²SCAN and then HSE06, 10 runs (172 atoms): 798 to 1,371 s each on 16 vCPUs (AMD EPYC, Intel Xeon)."]}